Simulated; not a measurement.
{"formula": "CsAg3Ca4Br12", "space_group": "Im-3", "property": "relaxed structure and formation energy", "method": {"name": "r²SCAN+rVV10", "program": "dft"}, "notes": ["A learned potential took the relaxation's first steps, and DFT finished it. No distortion of lower symmetry was looked for, except any that an order of spins or orbitals brings, so the crystal may be unstable against one.", "The hull is built from a list of measured and predicted phases of these elements, in the same method. Most of those were relaxed by a learned potential and then loosely by DFT, which in a few left the potential's cell as it was.", "In our tests the cohesive energies of 22 transition metals missed by 0.4 eV per atom on average, and a compound carries its elements' errors in proportion.", "The formation energy is relative to bcc Cs, fcc Ag, fcc Ca and solid Br₂.", "Our list of phases has no other structure of this formula, so none was compared.", "r²SCAN+rVV10 puts Cu's and Ag's filled d levels too high, so such a compound's gap is typically 1 to 2 eV too narrow, and can close."], "structure": {"cell": {"a": 10.704}, "sites": [["Cs", "2a", 0, 0, 0], ["Ag", "6b", 0, 0.5, 0.5], ["Ca", "8c", 0.25, 0.25, 0.25], ["Br", "24g", 0, 0.1776, 0.3119]], "relaxed_in": "r²SCAN+rVV10", "before_relaxation": {"source": "a calculated one from the Alexandria database", "space_group": "Im-3", "cell": {"a": 10.889}, "sites": [["Cs", "2a", 0, 0, 0], ["Ag", "6b", 0, 0.5, 0.5], ["Ca", "8c", 0.25, 0.25, 0.25], ["Br", "24g", 0, 0.1764, 0.3112]]}}, "values": {"formation_energy_eV_per_atom": -1.695, "energy_above_hull_meV_per_atom": 34, "cohesive_energy_eV_per_atom": 3.54, "band_gap_eV": 3.3, "gap_is_direct": false, "least_direct_gap_eV": 3.5, "density_g_per_cm3": 4.27, "volume_Å3_per_atom": 30.66, "magnetic_order": "none", "dimensions_of_bonding": 3, "is_polar": false, "nearest_neighbours_Å": {"Ag–Br": 2.77, "Ca–Br": 2.86, "Cs–Br": 3.84}, "neighbours": {"Cs": "12 Br at 3.84 Å [CsBr₁₂ icosahedron]", "Ag": "4 Br at 2.77 Å [AgBr₄ square, angles 87 to 93°]", "Ca": "6 Br at 2.86 Å [CaBr₆ octahedron]", "Br": "1 Ag at 2.77 Å, 2 Ca at 2.86 Å and 1 Cs at 3.84 Å"}, "lowest_mixture_of_other_formulas": [{"formula": "CaBr2", "space_group": "R-3m", "share_of_atoms": 0.45, "formation_energy_eV_per_atom": -2.298, "structure_is_from": "Alexandria"}, {"formula": "AgBr", "space_group": "Fm-3m", "share_of_atoms": 0.3, "formation_energy_eV_per_atom": -0.436, "structure_is_from": "the Materials Project"}, {"formula": "CsCaBr3", "space_group": "I4/mcm", "share_of_atoms": 0.25, "formation_energy_eV_per_atom": -2.256, "structure_is_by_analogy": true}], "energy_above_that_mixture_meV_per_atom": 34}, "notes_on_the_results": {"notes": ["Through its 4 Br, Ag shares corners with 8 Ca. Through its 6 Br, Ca shares corners with 6 Ag and 6 Ca (Ca–Br–Ca 138°). That count leaves out Cs.", "The CaBr₂ in the mixture lies 7 meV per atom below a measured form, which is in space group Pnnm (COD 4031227).", "No moments survive from a start with parallel spins.", "The band gap is indirect, from H to Γ. The least direct gap lies at Γ."], "on_the_method": {"known_error": "On compounds with a large volume per atom in our tests, it missed measured formation enthalpies by 0.06 eV per atom and volumes by 1.7% on average. Its competing phases and elements may have used any of our builds. Put on one zero, their energies agreed within 0.13 meV per atom in nine of ten, but about one magnetic run in fifty ended in another state."}}, "run_times": {"relaxation_and_ground_state": ["The learned potential PET-MAD, first guess at the structure, which DFT may not use (20 atoms): 17 s on 4 vCPUs (Intel Xeon).", "r²SCAN+rVV10 single point, 2 runs (20 atoms): 20 s (4×4×4 k-mesh) and 23 s (3×3×3 k-mesh, spin-polarised) on 4 vCPUs (Intel Xeon).", "r²SCAN+rVV10 relaxation (20 atoms, 3×3×3 k-mesh, 5 steps): 21 s on 16 vCPUs (Intel Xeon).", "r²SCAN+rVV10 single point with band energies, 3 runs (20 atoms, 3×3×3 k-mesh): from 7 s (bands at 14 k-points) to 21 s (bands at 19 k-points) on 16 vCPUs (Intel Xeon), summing to 39 s.", "Together these used 20 vCPU-minutes."]}}